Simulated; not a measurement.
{"material": "amorphous Al₂Ba₂O₅ on GaN", "family": "amorphous insulators on GaN and silicon carbide", "design": {"channel": "GaN", "host": "Al", "guest": "Ba", "share": 0.5, "nitrogen": 0}, "what": "one periodic stack of amorphous Al₂Ba₂O₅ and GaN(0001), with two interfaces", "formula": "Al24Ba24Ga120H18N120O69", "method": "Quenched from the melt with the learned potential PET-MAD, and partly relaxed in r²SCAN with the channel's inner planes held. The barriers use this stack's line-up, HSE06 edges for the channel, and dielectric-dependent PBE0 edges for the vibrating glass. The channel is two mirrored halves, whose backs are capped with hydrogen and face each other across a gap.", "check_against_measurements": {"summary": "Barriers for holes were compared with 18 photoemission values from three groups, mostly of simple oxides on GaN. A change of insulator within one group's values was 0.63 eV off, against 1.03 eV for predicting no change, but among the metal oxides alone it was hardly better than predicting no change. Barriers for electrons failed the same check (1.6 eV off, no better than no change), and oxynitrides, the interface's own dipole and the other properties are unchecked.", "properties": {"barrier for holes": {"bar": "missed, with an error in a change of 0.63 eV, where 0.5 was allowed and predicting no change gives 1.03", "least_change_taken_as_resolved": "0.65 eV"}}, "failed": {"barrier for electrons": "an error in a change of 1.63 eV, against a bar of 0.50 and 1.60 for predicting no change"}}, "known_limit": "Against 12 measured cases on GaN and SiC, ten of this method's conduction edges were within about 0.8 eV, as often high as low. MgO's was about 3 eV too low, and that of an oxide of Al and Ti 1.5 eV too high. So a change in the barrier for electrons between insulators was no better than predicting none.", "caveats": ["By our own rule, a cell is partly crystallised if its cations' strongest Bragg peak is over half a perfect crystal's. Glassy ones have 0.15 to 0.4 of it, and some lie between.", "The hybrid's gaps of these glasses can miss those of real films by about 2 eV either way. Silica's is 9.9 eV against a measured 8.9 (Afanas'ev and Stesmans, 2000), and MgO's barriers on GaN are 2.3 eV for holes and 0.1 for electrons, against a measured 1.2 and 2.8 (Supardan and colleagues, 2019)."], "against_photoemission": "This very pair wasn't compared. In the check's Al₂O₃ on GaN, the insulator's conduction edge over the channel's valence edge is 0.13 eV above the median of 3 series of measurements (whose values span 0.8 eV), and the barrier for holes is within 0.1 eV of the median of 2 series of measurements (whose values span 0.8 eV). In the check's Al₀.₆₄Ti₀.₃₆O₁.₆₈ on GaN, the insulator's conduction edge over the channel's valence edge is 1.55 eV above one group's measured value, and the barrier for holes is 0.66 eV above one group's measured value. This design may miss by another amount.", "quench_ps": 13.8, "partly_crystallised": false, "strongest_bragg_peak_of_the_cations": 0.164, "barriers_ev": {"electrons": 1.65, "holes": 0.751}, "r2scan_gap_at_one_k_point_ev": 2.176, "largest_force_left_ev_angstrom": 0.067, "structure_from_learned_potential": {"lattice_angstrom": [[9.567, 5.524, 0.0], [-9.567, 5.524, 0.0], [0.0, 0.0, 49.554]], "sites_fractional": [["Ga", 0.0001, 0.5024, 0.5635], ["Ga", 0.1694, 0.8368, 0.565], ["Ga", 0.0001, 0.0072, 0.569], ["Ga", 0.1712, 0.3366, 0.5661], ["Ga", 0.3307, 0.6675, 0.565], ["Ga", 0.3346, 0.1664, 0.5663], ["Ga", 0.5029, 0.5025, 0.5648], ["Ga", 0.6609, 0.8303, 0.5667], ["Ga", 0.5044, 0.0028, 0.5685], ["Ga", 0.6709, 0.3373, 0.5641], ["Ga", 0.8357, 0.6711, 0.5673], ["Ga", 0.833, 0.1715, 0.565], ["N", 0.1665, 0.6676, 0.5518], ["N", 0.3391, 0.0032, 0.5535], ["N", 0.1663, 0.1675, 0.5538], ["N", 0.3354, 0.5022, 0.5529], ["N", 0.498, 0.8338, 0.5536], ["N", 0.5005, 0.3346, 0.5534], ["N", 0.6679, 0.6694, 0.5528], ["N", 0.8309, 1.0, 0.5553], ["N", 0.6667, 0.1674, 0.5524], ["N", 0.8362, 0.5071, 0.5521], ["N", 0.0018, 0.8419, 0.5547], ["N", 0.0044, 0.3354, 0.553], ["Ga", 0.1669, 0.6669, 0.513], ["Ga", 0.3349, 0.0006, 0.5142], ["Ga", 0.1662, 0.1661, 0.5142], ["Ga", 0.3335, 0.5003, 0.5135], ["Ga", 0.4999, 0.8339, 0.5141], ["Ga", 0.4997, 0.3332, 0.5137], ["Ga", 0.6673, 0.6673, 0.5137], ["Ga", 0.8334, 0.9995, 0.5145], ["Ga", 0.6659, 0.1659, 0.5135], ["Ga", 0.8337, 0.5016, 0.5132], ["Ga", 0.9999, 0.8347, 0.5146], ["Ga", 0.001, 0.3336, 0.5135], ["N", 0.0, 0.5, 0.5009], ["N", 0.1667, 0.8333, 0.5009], ["N", 0.0, 0.0, 0.5009], ["N", 0.1667, 0.3333, 0.5009], ["N", 0.3333, 0.6667, 0.5009], ["N", 0.3333, 0.1667, 0.5009], ["N", 0.5, 0.5, 0.5009], ["N", 0.6667, 0.8333, 0.5009], ["N", 0.5, 0.0, 0.5009], ["N", 0.6667, 0.3333, 0.5009], ["N", 0.8333, 0.6667, 0.5009], ["N", 0.8333, 0.1667, 0.5009], ["Ga", 0.0, 0.5, 0.4614], ["Ga", 0.1667, 0.8333, 0.4614], ["Ga", 0.0, 0.0, 0.4614], ["Ga", 0.1667, 0.3333, 0.4614], ["Ga", 0.3333, 0.6667, 0.4614], ["Ga", 0.3333, 0.1667, 0.4614], ["Ga", 0.5, 0.5, 0.4614], ["Ga", 0.6667, 0.8333, 0.4614], ["Ga", 0.5, 0.0, 0.4614], ["Ga", 0.6667, 0.3333, 0.4614], ["Ga", 0.8333, 0.6667, 0.4614], ["Ga", 0.8333, 0.1667, 0.4614], ["N", 0.1667, 0.6667, 0.4485], ["N", 0.3333, 1.0, 0.4485], ["N", 0.1667, 0.1667, 0.4485], ["N", 0.3333, 0.5, 0.4485], ["N", 0.5, 0.8333, 0.4485], ["N", 0.5, 0.3333, 0.4485], ["N", 0.6667, 0.6667, 0.4485], ["N", 0.8333, 1.0, 0.4485], ["N", 0.6667, 0.1667, 0.4485], ["N", 0.8333, 0.5, 0.4485], ["N", 0.0, 0.8333, 0.4485], ["N", 1.0, 0.3333, 0.4485], ["Ga", 0.1667, 0.6667, 0.409], ["Ga", 0.3333, 1.0, 0.409], ["Ga", 0.1667, 0.1667, 0.409], ["Ga", 0.3333, 0.5, 0.409], ["Ga", 0.5, 0.8333, 0.409], ["Ga", 0.5, 0.3333, 0.409], ["Ga", 0.6667, 0.6667, 0.409], ["Ga", 0.8333, 1.0, 0.409], ["Ga", 0.6667, 0.1667, 0.409], ["Ga", 0.8333, 0.5, 0.409], ["Ga", 0.0, 0.8333, 0.409], ["Ga", 1.0, 0.3333, 0.409], ["N", 0.0, 0.5, 0.3961], ["N", 0.1667, 0.8333, 0.3961], ["N", 0.0, 0.0, 0.3961], ["N", 0.1667, 0.3333, 0.3961], ["N", 0.3333, 0.6667, 0.3961], ["N", 0.3333, 0.1667, 0.3961], ["N", 0.5, 0.5, 0.3961], ["N", 0.6667, 0.8333, 0.3961], ["N", 0.5, 0.0, 0.3961], ["N", 0.6667, 0.3333, 0.3961], ["N", 0.8333, 0.6667, 0.3961], ["N", 0.8333, 0.1667, 0.3961], ["Ga", 0.0, 0.5, 0.3566], ["Ga", 0.1667, 0.8333, 0.3566], ["Ga", 0.0, 0.0, 0.3566], ["Ga", 0.1667, 0.3333, 0.3566], ["Ga", 0.3333, 0.6667, 0.3566], ["Ga", 0.3333, 0.1667, 0.3566], ["Ga", 0.5, 0.5, 0.3566], ["Ga", 0.6667, 0.8333, 0.3566], ["Ga", 0.5, 0.0, 0.3566], ["Ga", 0.6667, 0.3333, 0.3566], ["Ga", 0.8333, 0.6667, 0.3566], ["Ga", 0.8333, 0.1667, 0.3566], ["N", 0.1667, 0.6667, 0.3436], ["N", 0.3333, 1.0, 0.3436], ["N", 0.1667, 0.1667, 0.3436], ["N", 0.3333, 0.5, 0.3436], ["N", 0.5, 0.8333, 0.3436], ["N", 0.5, 0.3333, 0.3436], ["N", 0.6667, 0.6667, 0.3436], ["N", 0.8333, 1.0, 0.3436], ["N", 0.6667, 0.1667, 0.3436], ["N", 0.8333, 0.5, 0.3436], ["N", 0.0, 0.8333, 0.3436], ["N", 1.0, 0.3333, 0.3436], ["H", 0.3333, 1.0, 0.3231], ["H", 0.1667, 0.1667, 0.3231], ["H", 0.3333, 0.5, 0.3231], ["H", 0.5, 0.8333, 0.3231], ["H", 0.6667, 0.6667, 0.3231], ["H", 0.6667, 0.1667, 0.3231], ["H", 0.8333, 0.5, 0.3231], ["H", 0.0, 0.8333, 0.3231], ["H", 1.0, 0.3333, 0.3231], ["Ga", 0.9969, 0.4992, 0.0087], ["Ga", 0.1663, 0.8364, 0.9968], ["Ga", 0.9983, 0.9997, 0.0018], ["Ga", 0.1692, 0.3318, 0.9992], ["Ga", 0.334, 0.6661, 0.9993], ["Ga", 0.3347, 0.1681, 0.999], ["Ga", 0.5044, 0.4991, 0.9984], ["Ga", 0.6618, 0.8314, 0.999], ["Ga", 0.4974, 0.9982, 0.9998], ["Ga", 0.6661, 0.3298, 0.0026], ["Ga", 0.8331, 0.6663, 0.9986], ["Ga", 0.831, 0.165, 0.0002], ["N", 0.1658, 0.6688, 0.0117], ["N", 0.3308, 0.9988, 0.0123], ["N", 0.1664, 0.1668, 0.0134], ["N", 0.335, 0.499, 0.0115], ["N", 0.4968, 0.8312, 0.0135], ["N", 0.4986, 0.3314, 0.0134], ["N", 0.6675, 0.6675, 0.0124], ["N", 0.8301, 0.9976, 0.0129], ["N", 0.6657, 0.1625, 0.0136], ["N", 0.8323, 0.502, 0.0148], ["N", 0.9991, 0.8318, 0.0122], ["N", 0.0015, 0.3332, 0.0134], ["Ga", 0.1696, 0.6703, 0.0527], ["Ga", 0.3332, 0.0002, 0.0517], ["Ga", 0.1674, 0.1668, 0.0524], ["Ga", 0.3343, 0.5, 0.0516], ["Ga", 0.5004, 0.8336, 0.0523], ["Ga", 0.4987, 0.333, 0.0524], ["Ga", 0.6666, 0.6669, 0.0517], ["Ga", 0.8322, 0.9987, 0.0523], ["Ga", 0.6662, 0.1653, 0.0527], ["Ga", 0.8312, 0.5008, 0.0539], ["Ga", 0.0, 0.8325, 0.0518], ["Ga", 0.0005, 0.3309, 0.0533], ["N", 0.0, 0.5, 0.0653], ["N", 0.1667, 0.8333, 0.0653], ["N", 0.0, 0.0, 0.0653], ["N", 0.1667, 0.3333, 0.0653], ["N", 0.3333, 0.6667, 0.0653], ["N", 0.3333, 0.1667, 0.0653], ["N", 0.5, 0.5, 0.0653], ["N", 0.6667, 0.8333, 0.0653], ["N", 0.5, 0.0, 0.0653], ["N", 0.6667, 0.3333, 0.0653], ["N", 0.8333, 0.6667, 0.0653], ["N", 0.8333, 0.1667, 0.0653], ["Ga", 0.0, 0.5, 0.1048], ["Ga", 0.1667, 0.8333, 0.1048], ["Ga", 0.0, 0.0, 0.1048], ["Ga", 0.1667, 0.3333, 0.1048], ["Ga", 0.3333, 0.6667, 0.1048], ["Ga", 0.3333, 0.1667, 0.1048], ["Ga", 0.5, 0.5, 0.1048], ["Ga", 0.6667, 0.8333, 0.1048], ["Ga", 0.5, 0.0, 0.1048], ["Ga", 0.6667, 0.3333, 0.1048], ["Ga", 0.8333, 0.6667, 0.1048], ["Ga", 0.8333, 0.1667, 0.1048], ["N", 0.1667, 0.6667, 0.1177], ["N", 0.3333, 1.0, 0.1177], ["N", 0.1667, 0.1667, 0.1177], ["N", 0.3333, 0.5, 0.1177], ["N", 0.5, 0.8333, 0.1177], ["N", 0.5, 0.3333, 0.1177], ["N", 0.6667, 0.6667, 0.1177], ["N", 0.8333, 1.0, 0.1177], ["N", 0.6667, 0.1667, 0.1177], ["N", 0.8333, 0.5, 0.1177], ["N", 0.0, 0.8333, 0.1177], ["N", 1.0, 0.3333, 0.1177], ["Ga", 0.1667, 0.6667, 0.1572], ["Ga", 0.3333, 1.0, 0.1572], ["Ga", 0.1667, 0.1667, 0.1572], ["Ga", 0.3333, 0.5, 0.1572], ["Ga", 0.5, 0.8333, 0.1572], ["Ga", 0.5, 0.3333, 0.1572], ["Ga", 0.6667, 0.6667, 0.1572], ["Ga", 0.8333, 1.0, 0.1572], ["Ga", 0.6667, 0.1667, 0.1572], ["Ga", 0.8333, 0.5, 0.1572], ["Ga", 0.0, 0.8333, 0.1572], ["Ga", 1.0, 0.3333, 0.1572], ["N", 0.0, 0.5, 0.1702], ["N", 0.1667, 0.8333, 0.1702], ["N", 0.0, 0.0, 0.1702], ["N", 0.1667, 0.3333, 0.1702], ["N", 0.3333, 0.6667, 0.1702], ["N", 0.3333, 0.1667, 0.1702], ["N", 0.5, 0.5, 0.1702], ["N", 0.6667, 0.8333, 0.1702], ["N", 0.5, 0.0, 0.1702], ["N", 0.6667, 0.3333, 0.1702], ["N", 0.8333, 0.6667, 0.1702], ["N", 0.8333, 0.1667, 0.1702], ["Ga", 0.0, 0.5, 0.2096], ["Ga", 0.1667, 0.8333, 0.2096], ["Ga", 0.0, 0.0, 0.2096], ["Ga", 0.1667, 0.3333, 0.2096], ["Ga", 0.3333, 0.6667, 0.2096], ["Ga", 0.3333, 0.1667, 0.2096], ["Ga", 0.5, 0.5, 0.2096], ["Ga", 0.6667, 0.8333, 0.2096], ["Ga", 0.5, 0.0, 0.2096], ["Ga", 0.6667, 0.3333, 0.2096], ["Ga", 0.8333, 0.6667, 0.2096], ["Ga", 0.8333, 0.1667, 0.2096], ["N", 0.1667, 0.6667, 0.2226], ["N", 0.3333, 1.0, 0.2226], ["N", 0.1667, 0.1667, 0.2226], ["N", 0.3333, 0.5, 0.2226], ["N", 0.5, 0.8333, 0.2226], ["N", 0.5, 0.3333, 0.2226], ["N", 0.6667, 0.6667, 0.2226], ["N", 0.8333, 1.0, 0.2226], ["N", 0.6667, 0.1667, 0.2226], ["N", 0.8333, 0.5, 0.2226], ["N", 0.0, 0.8333, 0.2226], ["N", 1.0, 0.3333, 0.2226], ["H", 0.3333, 1.0, 0.2431], ["H", 0.1667, 0.1667, 0.2431], ["H", 0.3333, 0.5, 0.2431], ["H", 0.5, 0.8333, 0.2431], ["H", 0.6667, 0.6667, 0.2431], ["H", 0.6667, 0.1667, 0.2431], ["H", 0.8333, 0.5, 0.2431], ["H", 0.0, 0.8333, 0.2431], ["H", 1.0, 0.3333, 0.2431], ["O", 0.9983, 0.5018, 0.6018], ["O", 0.4441, 0.6865, 0.7922], ["Al", 0.9051, 0.1264, 0.6259], ["O", 0.5374, 0.4976, 0.8117], ["Ba", 0.7994, 0.805, 0.927], ["O", 0.4719, 0.8566, 0.6526], ["O", 0.7098, 0.2865, 0.7579], ["Al", 0.6745, 0.7131, 0.7235], ["O", 0.6994, 0.3481, 0.6], ["O", 0.0407, 0.596, 0.7648], ["Ba", 0.1012, 0.4937, 0.9372], ["O", 0.4676, 0.3911, 0.6832], ["O", 0.6406, 0.0896, 0.8797], ["O", 0.8105, 0.3553, 0.6496], ["Ba", 0.2937, 0.728, 0.7572], ["O", 0.1414, 0.6863, 0.6479], ["O", 0.1834, 0.2272, 0.7083], ["Ba", 0.9673, 0.7791, 0.7515], ["O", 0.8595, 0.1769, 0.9638], ["Al", 0.3038, 0.2323, 0.6851], ["Al", 0.2638, 0.9679, 0.7141], ["O", 0.9506, 0.9814, 0.7847], ["O", 0.4861, 0.7705, 0.8648], ["Ba", 0.6771, 0.1795, 0.931], ["Al", 0.4993, 0.9222, 0.881], ["O", 0.3365, 0.8576, 0.7136], ["Al", 0.4455, 0.6776, 0.8964], ["O", 0.6361, 0.8294, 0.9622], ["O", 0.8341, 0.1886, 0.6975], ["Al", 0.8446, 0.3555, 0.6152], ["O", 0.5688, 0.6273, 0.9], ["O", 0.6959, 0.346, 0.9669], ["O", 0.921, 0.9484, 0.8738], ["O", 0.6444, 0.6727, 0.7592], ["Al", 0.5161, 0.5623, 0.6728], ["O", 0.5313, 0.4854, 0.9624], ["O", 0.4975, 0.985, 0.9631], ["Al", 0.3449, 0.5122, 0.6167], ["O", 0.0909, 0.4919, 0.8359], ["O", 0.7133, 0.2169, 0.8143], ["Ba", 0.2665, 0.6328, 0.6825], ["O", 0.8136, 0.6803, 0.6032], ["O", 0.738, 0.4415, 0.86], ["O", 0.4043, 0.4104, 0.7665], ["Al", 0.9978, 0.1637, 0.9505], ["O", 0.5295, 0.6636, 0.7014], ["Al", 0.6808, 0.4788, 0.9513], ["O", 0.1755, 0.8089, 0.6005], ["O", 0.7681, 0.8967, 0.7245], ["Ba", 0.5446, 0.3256, 0.6371], ["O", 0.2155, 0.3461, 0.604], ["Ba", 0.2774, 0.4365, 0.847], ["Ba", 0.903, 0.256, 0.868], ["Al", 0.5092, 0.5799, 0.7822], ["O", 0.01, 0.0174, 0.9634], ["O", 0.1745, 0.2126, 0.8721], ["O", 0.3204, 0.159, 0.6033], ["Ba", 0.0842, 0.0109, 0.8286], ["Ba", 0.7185, 0.6904, 0.8587], ["O", 0.1503, 0.317, 0.9618], ["Al", 0.8005, 0.4899, 0.8936], ["O", 0.824, 0.6403, 0.9619], ["O", 0.6579, 0.4248, 0.9174], ["O", 0.2326, 0.1746, 0.6523], ["Al", 0.6181, 0.1831, 0.7848], ["O", 0.228, 0.9103, 0.8025], ["O", 0.5293, 0.9995, 0.6047], ["O", 0.3779, 0.532, 0.6506], ["O", 0.2772, 0.5397, 0.9009], ["Al", 0.1926, 0.1872, 0.6189], ["O", 0.4656, 0.2069, 0.7913], ["Al", 0.3484, 0.0258, 0.7799], ["Ba", 0.5632, 0.3698, 0.7308], ["Ba", 0.1493, 0.1792, 0.7577], ["O", 0.2673, 0.0225, 0.7492], ["O", 0.2926, 0.628, 0.6026], ["O", 0.7607, 0.6206, 0.7152], ["Ba", 0.3718, 0.3631, 0.9227], ["O", 0.7584, 0.9973, 0.6421], ["Al", 0.4847, 0.8306, 0.951], ["O", 0.0034, 0.4714, 0.6918], ["Al", 0.4161, 0.3342, 0.7974], ["O", 0.3128, 0.16, 0.9622], ["Al", 0.1485, 0.6529, 0.6145], ["O", 0.4975, 0.0032, 0.7768], ["O", 0.6621, 0.6225, 0.651], ["Al", 0.1639, 0.0133, 0.9505], ["O", 0.8914, 0.6738, 0.8939], ["Ba", 0.9128, 0.6371, 0.6728], ["O", 0.2519, 0.2477, 0.811], ["O", 0.0153, 0.0707, 0.6075], ["Al", 0.5915, 0.9135, 0.6263], ["Al", 0.0544, 0.0811, 0.8932], ["O", 0.9011, 0.4139, 0.9039], ["O", 0.3695, 0.1189, 0.6943], ["Al", 0.666, 0.6694, 0.6171], ["Ba", 0.601, 0.9678, 0.6956], ["O", 0.6304, 0.8016, 0.6046], ["Ba", 0.5326, 0.2049, 0.8507], ["O", 0.9815, 0.1553, 0.9156], ["O", 0.5031, 0.5218, 0.6031], ["Ba", 0.9594, 0.0339, 0.6861], ["O", 0.1377, 0.0171, 0.9157], ["O", 0.3323, 0.681, 0.9623], ["O", 0.0859, 0.8803, 0.7045], ["O", 0.3507, 0.9258, 0.8698], ["Ba", 0.7105, 0.9266, 0.7753], ["Ba", 0.9398, 0.3641, 0.7371], ["Ba", 0.3092, 0.9548, 0.6413], ["Ba", 0.3013, 0.7542, 0.8281], ["O", 0.8529, 0.2089, 0.6019], ["O", 0.9991, 0.2527, 0.6504], ["Ba", 0.8963, 0.4826, 0.8115], ["Al", 0.9141, 0.3161, 0.6723], ["O", 0.4785, 0.8371, 0.9146], ["Ba", 0.1474, 0.7967, 0.9031], ["O", 0.1524, 0.8545, 0.9599]]}, "structure_after_r2scan": {"lattice_angstrom": [[9.567, 5.524, 0.0], [-9.567, 5.524, 0.0], [0.0, 0.0, 49.554]], "sites_fractional": [["Ga", 0.999, 0.502, 0.5638], ["Ga", 0.1689, 0.8366, 0.5653], ["Ga", 0.9991, 0.0072, 0.569], ["Ga", 0.1706, 0.3359, 0.5663], ["Ga", 0.3295, 0.6668, 0.5652], ["Ga", 0.3334, 0.1653, 0.5666], ["Ga", 0.502, 0.5022, 0.565], ["Ga", 0.6596, 0.8295, 0.567], ["Ga", 0.5039, 0.002, 0.5687], ["Ga", 0.6694, 0.337, 0.5643], ["Ga", 0.8347, 0.6711, 0.5675], ["Ga", 0.8323, 0.1716, 0.5653], ["N", 0.1656, 0.6671, 0.5519], ["N", 0.3386, 0.0027, 0.5537], ["N", 0.1656, 0.1673, 0.5538], ["N", 0.3345, 0.5018, 0.5529], ["N", 0.4969, 0.8329, 0.5537], ["N", 0.4991, 0.3341, 0.5535], ["N", 0.6669, 0.6692, 0.5528], ["N", 0.8298, 0.9999, 0.5554], ["N", 0.6662, 0.1675, 0.5526], ["N", 0.8355, 0.507, 0.5522], ["N", 0.0013, 0.8418, 0.5548], ["N", 0.0039, 0.3354, 0.5531], ["Ga", 0.1668, 0.6669, 0.5132], ["Ga", 0.3351, 0.0006, 0.5143], ["Ga", 0.1662, 0.1662, 0.5143], ["Ga", 0.3334, 0.5003, 0.5136], ["Ga", 0.4997, 0.8338, 0.5142], ["Ga", 0.4995, 0.3331, 0.5139], ["Ga", 0.6671, 0.6673, 0.5139], ["Ga", 0.8331, 0.9994, 0.5147], ["Ga", 0.6658, 0.1658, 0.5137], ["Ga", 0.8336, 0.5017, 0.5134], ["Ga", 0.9998, 0.8347, 0.5147], ["Ga", 0.001, 0.3336, 0.5136], ["N", 0.0, 0.5, 0.5009], ["N", 0.1667, 0.8333, 0.5009], ["N", 0.0, 0.0, 0.5009], ["N", 0.1667, 0.3333, 0.5009], ["N", 0.3333, 0.6667, 0.5009], ["N", 0.3333, 0.1667, 0.5009], ["N", 0.5, 0.5, 0.5009], ["N", 0.6667, 0.8333, 0.5009], ["N", 0.5, 0.0, 0.5009], ["N", 0.6667, 0.3333, 0.5009], ["N", 0.8333, 0.6667, 0.5009], ["N", 0.8333, 0.1667, 0.5009], ["Ga", 0.0, 0.5, 0.4614], ["Ga", 0.1667, 0.8333, 0.4614], ["Ga", 0.0, 0.0, 0.4614], ["Ga", 0.1667, 0.3333, 0.4614], ["Ga", 0.3333, 0.6667, 0.4614], ["Ga", 0.3333, 0.1667, 0.4614], ["Ga", 0.5, 0.5, 0.4614], ["Ga", 0.6667, 0.8333, 0.4614], ["Ga", 0.5, 0.0, 0.4614], ["Ga", 0.6667, 0.3333, 0.4614], ["Ga", 0.8333, 0.6667, 0.4614], ["Ga", 0.8333, 0.1667, 0.4614], ["N", 0.1667, 0.6667, 0.4485], ["N", 0.3333, 1.0, 0.4485], ["N", 0.1667, 0.1667, 0.4485], ["N", 0.3333, 0.5, 0.4485], ["N", 0.5, 0.8333, 0.4485], ["N", 0.5, 0.3333, 0.4485], ["N", 0.6667, 0.6667, 0.4485], ["N", 0.8333, 1.0, 0.4485], ["N", 0.6667, 0.1667, 0.4485], ["N", 0.8333, 0.5, 0.4485], ["N", 0.0, 0.8333, 0.4485], ["N", 1.0, 0.3333, 0.4485], ["Ga", 0.1667, 0.6667, 0.409], ["Ga", 0.3333, 1.0, 0.409], ["Ga", 0.1667, 0.1667, 0.409], ["Ga", 0.3333, 0.5, 0.409], ["Ga", 0.5, 0.8333, 0.409], ["Ga", 0.5, 0.3333, 0.409], ["Ga", 0.6667, 0.6667, 0.409], ["Ga", 0.8333, 1.0, 0.409], ["Ga", 0.6667, 0.1667, 0.409], ["Ga", 0.8333, 0.5, 0.409], ["Ga", 0.0, 0.8333, 0.409], ["Ga", 1.0, 0.3333, 0.409], ["N", 0.0, 0.5, 0.3961], ["N", 0.1667, 0.8333, 0.3961], ["N", 0.0, 0.0, 0.3961], ["N", 0.1667, 0.3333, 0.3961], ["N", 0.3333, 0.6667, 0.3961], ["N", 0.3333, 0.1667, 0.3961], ["N", 0.5, 0.5, 0.3961], ["N", 0.6667, 0.8333, 0.3961], ["N", 0.5, 0.0, 0.3961], ["N", 0.6667, 0.3333, 0.3961], ["N", 0.8333, 0.6667, 0.3961], ["N", 0.8333, 0.1667, 0.3961], ["Ga", 0.0, 0.5, 0.3566], ["Ga", 0.1667, 0.8333, 0.3566], ["Ga", 0.0, 0.0, 0.3566], ["Ga", 0.1667, 0.3333, 0.3566], ["Ga", 0.3333, 0.6667, 0.3566], ["Ga", 0.3333, 0.1667, 0.3566], ["Ga", 0.5, 0.5, 0.3566], ["Ga", 0.6667, 0.8333, 0.3566], ["Ga", 0.5, 0.0, 0.3566], ["Ga", 0.6667, 0.3333, 0.3566], ["Ga", 0.8333, 0.6667, 0.3566], ["Ga", 0.8333, 0.1667, 0.3566], ["N", 0.1667, 0.6667, 0.3436], ["N", 0.3333, 1.0, 0.3436], ["N", 0.1667, 0.1667, 0.3436], ["N", 0.3333, 0.5, 0.3436], ["N", 0.5, 0.8333, 0.3436], ["N", 0.5, 0.3333, 0.3436], ["N", 0.6667, 0.6667, 0.3436], ["N", 0.8333, 1.0, 0.3436], ["N", 0.6667, 0.1667, 0.3436], ["N", 0.8333, 0.5, 0.3436], ["N", 0.0, 0.8333, 0.3436], ["N", 1.0, 0.3333, 0.3436], ["H", 0.3333, 1.0, 0.3231], ["H", 0.1667, 0.1667, 0.3231], ["H", 0.3333, 0.5, 0.3231], ["H", 0.5, 0.8333, 0.3231], ["H", 0.6667, 0.6667, 0.3231], ["H", 0.6667, 0.1667, 0.3231], ["H", 0.8333, 0.5, 0.3231], ["H", 0.0, 0.8333, 0.3231], ["H", 1.0, 0.3333, 0.3231], ["Ga", 0.997, 0.4983, 0.0081], ["Ga", 0.167, 0.8343, 0.9977], ["Ga", 0.9988, 0.9983, 0.0018], ["Ga", 0.1704, 0.331, 0.9994], ["Ga", 0.334, 0.6641, 0.9988], ["Ga", 0.3351, 0.1665, 0.9988], ["Ga", 0.5056, 0.4975, 0.9981], ["Ga", 0.6624, 0.8296, 0.9984], ["Ga", 0.498, 0.996, 0.9991], ["Ga", 0.6668, 0.3283, 0.0023], ["Ga", 0.8338, 0.6655, 0.9985], ["Ga", 0.8325, 0.1637, 0.9994], ["N", 0.1669, 0.6672, 0.012], ["N", 0.3328, 0.9981, 0.0124], ["N", 0.1672, 0.1655, 0.0134], ["N", 0.3365, 0.4981, 0.0115], ["N", 0.4975, 0.8295, 0.0132], ["N", 0.4993, 0.3298, 0.0133], ["N", 0.668, 0.6664, 0.0122], ["N", 0.8306, 0.9963, 0.0126], ["N", 0.6669, 0.1608, 0.0131], ["N", 0.8325, 0.501, 0.0146], ["N", 0.9995, 0.8307, 0.0125], ["N", 0.0018, 0.3322, 0.013], ["Ga", 0.1696, 0.6699, 0.0526], ["Ga", 0.3337, 0.0004, 0.0516], ["Ga", 0.1676, 0.1666, 0.0524], ["Ga", 0.3346, 0.4999, 0.0514], ["Ga", 0.5004, 0.8334, 0.052], ["Ga", 0.4987, 0.3328, 0.0522], ["Ga", 0.6666, 0.6669, 0.0515], ["Ga", 0.832, 0.9985, 0.052], ["Ga", 0.6661, 0.1648, 0.0523], ["Ga", 0.8313, 0.5008, 0.0536], ["Ga", 0.9998, 0.8324, 0.0519], ["Ga", 0.0003, 0.3308, 0.053], ["N", 0.0, 0.5, 0.0653], ["N", 0.1667, 0.8333, 0.0653], ["N", 0.0, 0.0, 0.0653], ["N", 0.1667, 0.3333, 0.0653], ["N", 0.3333, 0.6667, 0.0653], ["N", 0.3333, 0.1667, 0.0653], ["N", 0.5, 0.5, 0.0653], ["N", 0.6667, 0.8333, 0.0653], ["N", 0.5, 0.0, 0.0653], ["N", 0.6667, 0.3333, 0.0653], ["N", 0.8333, 0.6667, 0.0653], ["N", 0.8333, 0.1667, 0.0653], ["Ga", 0.0, 0.5, 0.1048], ["Ga", 0.1667, 0.8333, 0.1048], ["Ga", 0.0, 0.0, 0.1048], ["Ga", 0.1667, 0.3333, 0.1048], ["Ga", 0.3333, 0.6667, 0.1048], ["Ga", 0.3333, 0.1667, 0.1048], ["Ga", 0.5, 0.5, 0.1048], ["Ga", 0.6667, 0.8333, 0.1048], ["Ga", 0.5, 0.0, 0.1048], ["Ga", 0.6667, 0.3333, 0.1048], ["Ga", 0.8333, 0.6667, 0.1048], ["Ga", 0.8333, 0.1667, 0.1048], ["N", 0.1667, 0.6667, 0.1177], ["N", 0.3333, 1.0, 0.1177], ["N", 0.1667, 0.1667, 0.1177], ["N", 0.3333, 0.5, 0.1177], ["N", 0.5, 0.8333, 0.1177], ["N", 0.5, 0.3333, 0.1177], ["N", 0.6667, 0.6667, 0.1177], ["N", 0.8333, 1.0, 0.1177], ["N", 0.6667, 0.1667, 0.1177], ["N", 0.8333, 0.5, 0.1177], ["N", 0.0, 0.8333, 0.1177], ["N", 1.0, 0.3333, 0.1177], ["Ga", 0.1667, 0.6667, 0.1572], ["Ga", 0.3333, 1.0, 0.1572], ["Ga", 0.1667, 0.1667, 0.1572], ["Ga", 0.3333, 0.5, 0.1572], ["Ga", 0.5, 0.8333, 0.1572], ["Ga", 0.5, 0.3333, 0.1572], ["Ga", 0.6667, 0.6667, 0.1572], ["Ga", 0.8333, 1.0, 0.1572], ["Ga", 0.6667, 0.1667, 0.1572], ["Ga", 0.8333, 0.5, 0.1572], ["Ga", 0.0, 0.8333, 0.1572], ["Ga", 1.0, 0.3333, 0.1572], ["N", 0.0, 0.5, 0.1702], ["N", 0.1667, 0.8333, 0.1702], ["N", 0.0, 0.0, 0.1702], ["N", 0.1667, 0.3333, 0.1702], ["N", 0.3333, 0.6667, 0.1702], ["N", 0.3333, 0.1667, 0.1702], ["N", 0.5, 0.5, 0.1702], ["N", 0.6667, 0.8333, 0.1702], ["N", 0.5, 0.0, 0.1702], ["N", 0.6667, 0.3333, 0.1702], ["N", 0.8333, 0.6667, 0.1702], ["N", 0.8333, 0.1667, 0.1702], ["Ga", 0.0, 0.5, 0.2096], ["Ga", 0.1667, 0.8333, 0.2096], ["Ga", 0.0, 0.0, 0.2096], ["Ga", 0.1667, 0.3333, 0.2096], ["Ga", 0.3333, 0.6667, 0.2096], ["Ga", 0.3333, 0.1667, 0.2096], ["Ga", 0.5, 0.5, 0.2096], ["Ga", 0.6667, 0.8333, 0.2096], ["Ga", 0.5, 0.0, 0.2096], ["Ga", 0.6667, 0.3333, 0.2096], ["Ga", 0.8333, 0.6667, 0.2096], ["Ga", 0.8333, 0.1667, 0.2096], ["N", 0.1667, 0.6667, 0.2226], ["N", 0.3333, 1.0, 0.2226], ["N", 0.1667, 0.1667, 0.2226], ["N", 0.3333, 0.5, 0.2226], ["N", 0.5, 0.8333, 0.2226], ["N", 0.5, 0.3333, 0.2226], ["N", 0.6667, 0.6667, 0.2226], ["N", 0.8333, 1.0, 0.2226], ["N", 0.6667, 0.1667, 0.2226], ["N", 0.8333, 0.5, 0.2226], ["N", 0.0, 0.8333, 0.2226], ["N", 1.0, 0.3333, 0.2226], ["H", 0.3333, 1.0, 0.2431], ["H", 0.1667, 0.1667, 0.2431], ["H", 0.3333, 0.5, 0.2431], ["H", 0.5, 0.8333, 0.2431], ["H", 0.6667, 0.6667, 0.2431], ["H", 0.6667, 0.1667, 0.2431], ["H", 0.8333, 0.5, 0.2431], ["H", 0.0, 0.8333, 0.2431], ["H", 1.0, 0.3333, 0.2431], ["O", 0.9953, 0.5018, 0.602], ["O", 0.4351, 0.6696, 0.7927], ["Al", 0.9032, 0.1271, 0.6261], ["O", 0.527, 0.4801, 0.8118], ["Ba", 0.8055, 0.8025, 0.9256], ["O", 0.4723, 0.8572, 0.6533], ["O", 0.7274, 0.3081, 0.762], ["Al", 0.67, 0.7064, 0.7241], ["O", 0.6964, 0.3491, 0.6002], ["O", 0.0414, 0.5858, 0.7658], ["Ba", 0.1073, 0.477, 0.933], ["O", 0.4602, 0.3873, 0.6838], ["O", 0.6311, 0.0804, 0.88], ["O", 0.8031, 0.3534, 0.6497], ["Ba", 0.2925, 0.7241, 0.7579], ["O", 0.1391, 0.6845, 0.6481], ["O", 0.175, 0.22, 0.7092], ["Ba", 0.9583, 0.7606, 0.7517], ["O", 0.8633, 0.1711, 0.9629], ["Al", 0.2965, 0.2277, 0.6859], ["Al", 0.2572, 0.9618, 0.7142], ["O", 0.9478, 0.9415, 0.7878], ["O", 0.491, 0.7665, 0.8641], ["Ba", 0.6804, 0.177, 0.9304], ["Al", 0.4928, 0.9115, 0.8807], ["O", 0.3248, 0.8475, 0.7128], ["Al", 0.4539, 0.6707, 0.8949], ["O", 0.637, 0.8232, 0.9616], ["O", 0.8203, 0.1845, 0.6977], ["Al", 0.841, 0.3557, 0.6155], ["O", 0.5799, 0.6248, 0.8988], ["O", 0.6996, 0.3441, 0.9667], ["O", 0.933, 0.9565, 0.8729], ["O", 0.632, 0.6558, 0.7591], ["Al", 0.512, 0.5589, 0.6732], ["O", 0.5329, 0.48, 0.9622], ["O", 0.4996, 0.9794, 0.9625], ["Al", 0.3431, 0.5109, 0.6169], ["O", 0.0801, 0.4554, 0.8347], ["O", 0.7139, 0.1963, 0.8154], ["Ba", 0.2582, 0.6251, 0.6828], ["O", 0.8118, 0.6817, 0.6033], ["O", 0.7313, 0.4329, 0.8591], ["O", 0.396, 0.3911, 0.7664], ["Al", 0.0048, 0.161, 0.9502], ["O", 0.5284, 0.6635, 0.7014], ["Al", 0.6838, 0.4764, 0.951], ["O", 0.1755, 0.8087, 0.6008], ["O", 0.7664, 0.8898, 0.7269], ["Ba", 0.5406, 0.3237, 0.6377], ["O", 0.2145, 0.3448, 0.6041], ["Ba", 0.2768, 0.4129, 0.8467], ["Ba", 0.889, 0.2308, 0.8646], ["Al", 0.4979, 0.5619, 0.7822], ["O", 0.0119, 0.0134, 0.9636], ["O", 0.2132, 0.2006, 0.8738], ["O", 0.3176, 0.1568, 0.6035], ["Ba", 0.0995, 0.9859, 0.83], ["Ba", 0.7229, 0.679, 0.8569], ["O", 0.1542, 0.314, 0.9622], ["Al", 0.8012, 0.4801, 0.8923], ["O", 0.8246, 0.6393, 0.9618], ["O", 0.6629, 0.4207, 0.9172], ["O", 0.2272, 0.1726, 0.6527], ["Al", 0.6287, 0.1805, 0.7851], ["O", 0.2517, 0.8943, 0.8013], ["O", 0.5287, 0.9974, 0.6049], ["O", 0.375, 0.5298, 0.6507], ["O", 0.2877, 0.5275, 0.8981], ["Al", 0.1904, 0.1854, 0.6192], ["O", 0.4718, 0.1957, 0.7921], ["Al", 0.362, 0.0185, 0.7787], ["Ba", 0.5647, 0.3635, 0.7308], ["Ba", 0.1384, 0.1542, 0.7589], ["O", 0.2707, 0.0159, 0.7496], ["O", 0.2893, 0.6255, 0.6027], ["O", 0.7546, 0.6134, 0.7151], ["Ba", 0.3791, 0.3569, 0.9216], ["O", 0.7588, 0.994, 0.642], ["Al", 0.4848, 0.8233, 0.9504], ["O", 0.994, 0.4669, 0.6922], ["Al", 0.4124, 0.3161, 0.7969], ["O", 0.3134, 0.1544, 0.962], ["Al", 0.1464, 0.6521, 0.6147], ["O", 0.5168, 0.0079, 0.7723], ["O", 0.6572, 0.6174, 0.6512], ["Al", 0.164, 0.0059, 0.951], ["O", 0.8962, 0.6649, 0.8923], ["Ba", 0.9109, 0.6381, 0.6733], ["O", 0.2488, 0.2213, 0.8105], ["O", 0.0133, 0.0717, 0.6074], ["Al", 0.591, 0.9125, 0.6268], ["Al", 0.071, 0.0799, 0.8929], ["O", 0.898, 0.3986, 0.9017], ["O", 0.3626, 0.1135, 0.6945], ["Al", 0.6635, 0.6676, 0.6175], ["Ba", 0.5912, 0.9567, 0.698], ["O", 0.6265, 0.7989, 0.6048], ["Ba", 0.5233, 0.1935, 0.8506], ["O", 0.0072, 0.165, 0.9151], ["O", 0.501, 0.521, 0.6031], ["Ba", 0.9509, 0.0307, 0.687], ["O", 0.1327, 0.9992, 0.9164], ["O", 0.3314, 0.6744, 0.9618], ["O", 0.0787, 0.8787, 0.7053], ["O", 0.3404, 0.9084, 0.8698], ["Ba", 0.7091, 0.9074, 0.7783], ["Ba", 0.944, 0.3584, 0.7374], ["Ba", 0.3083, 0.9524, 0.6425], ["Ba", 0.2897, 0.724, 0.8295], ["O", 0.8504, 0.2095, 0.6021], ["O", 0.9924, 0.2529, 0.6508], ["Ba", 0.8913, 0.4653, 0.8102], ["Al", 0.9034, 0.312, 0.6727], ["O", 0.4759, 0.8246, 0.9139], ["Ba", 0.1488, 0.7861, 0.905], ["O", 0.1536, 0.8495, 0.9609]]}, "definitions": "The barrier for holes is the channel's valence edge less the insulator's, and that for electrons is the insulator's conduction edge less the channel's. By our own rule, the glass's valence edge passes over one filled level for every 20 anions, which in oxides usually puts it 0.2 to 0.7 eV under the highest, and with nitrogen can put it further. Its conduction edge passes over up to as many empty levels that are spread over fewer than ten atoms.", "run_times": ["r²SCAN and HSE06 on the channel's crystal (4 atoms): 11 s on 16 vCPUs (Intel Xeon).", "melt, quench and vibrations of the glass with PET-MAD, 6 runs (108 atoms): 2,791 to 3,076 s each on 4 vCPUs (AMD EPYC).", "r²SCAN relaxation of the glass in the DFT code, 6 runs (108 atoms): 156 to 1,293 s each on 16 vCPUs (AMD EPYC, Intel Xeon).", "levels of the glass in the DFT code, once with HSE06 and twice with dielectric-dependent PBE0, 6 runs (108 atoms): 213 to 535 s each on 16 vCPUs (AMD EPYC, Intel Xeon).", "melt and quench of the insulator on the channel with PET-MAD, 10 runs (285 atoms): 631 to 1,203 s each on 16 vCPUs (AMD EPYC, Intel Xeon).", "r²SCAN relaxation of the stack in the DFT code, 10 runs (375 atoms): 346 to 986 s each on 16 vCPUs (AMD EPYC, Intel Xeon)."]}